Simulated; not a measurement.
{"formula": "Mn3In2O8", "space_group": "P-1", "property": "relaxed structure and formation energy", "method": {"name": "r²SCAN+U (U = 1.7 eV on Mn)", "program": "dft", "known_error": "On oxides and halides with a U in our tests, it missed measured formation enthalpies by 0.03 eV per atom and volumes by 1% on average. Its competing phases and elements may have used any of our builds. Put on one zero, their energies agreed within 0.13 meV per atom in nine of ten, but about one magnetic run in fifty ended in another state."}, "notes": ["The hull is built from a list of measured and predicted phases of these elements, in the same method. Most of those were relaxed by a learned potential and then loosely by DFT, which in a few left the potential's cell as it was.", "The energies of the metals with a U, and of O₂, F₂ and Cl₂, each have a shift that is fitted to measured formation enthalpies.", "The states at the Fermi level are averaged over about 0.1 eV.", "A label such as Mn1 counts that element's sites, in the structure's order.", "The formation energy is relative to Mn's fitted energy, tetragonal In and O₂'s fitted energy.", "r²SCAN+U can choose the wrong magnetic order, or give one to a crystal that really has none.", "With a U, an order of the d orbitals can distort a crystal far more than it really does."], "caution": "Some of these results are doubtful; see the notes after them.", "values": {"formation_energy_eV_per_atom": -1.898, "energy_above_hull_meV_per_atom": 59, "band_gap_eV": 0.0, "states_at_fermi_level_per_eV_per_atom": 0.21, "unenhanced_sommerfeld_coefficient_mJ_per_K2_per_mol_of_atoms": 0.5, "density_g_per_cm3": 5.85, "volume_Å3_per_atom": 11.4, "magnetic_order": "ferrimagnetic", "kind_of_order_is_decided_in_this_method": false, "net_moment_μB_per_formula_unit": 3.0, "dimensions_of_bonding": 3, "is_polar": false, "nearest_neighbours_Å": {"Mn–O": 1.87, "In–O": 2.09}, "neighbours": {"Mn1": "6 O (2 at 1.92, 2 at 1.97 and 2 at 2.17 Å) [MnO₆ octahedron, uneven bonds, angles 83 to 97°]", "Mn2": "6 O at 1.87 to 2.07 Å [MnO₆ octahedron, uneven bonds, angles 81 to 99°]", "In": "6 O at 2.09 to 2.33 Å [InO₆ trigonal prism]", "O1": "2 Mn at 1.93 and 1.97 Å (95° apart) and 2 In at 2.17 and 2.29 Å", "O2": "2 Mn at 1.87 and 2.17 Å and 2 In at 2.14 and 2.21 Å", "O3": "3 Mn (1 at 1.92, 1 at 1.99 and 1 at 2.07 Å) and 1 In at 2.33 Å", "O4": "2 Mn at 1.91 and 1.97 Å and 1 In at 2.09 Å"}, "shortest_distances_of_other_pairs_Å": {"Mn–Mn": 2.87, "Mn–In": 3.21, "In–In": 3.48}, "lowest_mixture_of_other_formulas": [{"formula": "Mn2In2O7", "space_group": "Fd-3m", "share_of_atoms": 0.423, "formation_energy_eV_per_atom": -1.908, "structure_is_from": "the Materials Project"}, {"formula": "Mn2O3", "space_group": "Pbca", "share_of_atoms": 0.385, "formation_energy_eV_per_atom": -2.018, "structure_is_from": "the Materials Project"}, {"formula": "In2O3", "space_group": "Ia-3", "share_of_atoms": 0.192, "formation_energy_eV_per_atom": -1.94, "structure_is_from": "the Materials Project"}], "energy_above_that_mixture_meV_per_atom": 59, "lower_form_from_a_second_start": {"space_group": "C2/m", "cell": {"a": 10.216, "b": 5.832, "c": 5.299, "beta": 97.62}, "sites": [["Mn", "2a", 0, 0, 0], ["Mn", "4h", 0, 0.2516, 0.5], ["In", "4i", 0.2918, 0, 0.8986], ["O", "4i", 0.0874, 0, 0.3435], ["O", "4i", 0.3956, 0, 0.5965], ["O", "8j", 0.1193, 0.2201, 0.8892]]}}, "structure": {"cell": {"a": 4.944, "b": 5.998, "c": 6.004, "alpha": 117.53, "beta": 91.83, "gamma": 106.84}, "sites": [["Mn", "1a", 0, 0, 0], ["Mn", "2i", 0.4992, 0.996, 0.7397], ["In", "2i", 0.1569, 0.4433, 0.7237], ["O", "2i", 0.1081, 0.7658, 0.1042], ["O", "2i", 0.1199, 0.7589, 0.6443], ["O", "2i", 0.4059, 0.203, 0.0974], ["O", "2i", 0.413, 0.2024, 0.6011]], "relaxed_in": "r²SCAN+U (U = 1.7 eV on Mn)", "before_relaxation": {"source": "a calculated one from the Alexandria database", "space_group": "C2/m", "cell": {"a": 10.74, "b": 6.101, "c": 5.041, "beta": 109.16}, "sites": [["Mn", "2a", 0, 0, 0], ["Mn", "4h", 0, 0.258, 0.5], ["In", "4i", 0.2796, 0, 0.8501], ["O", "4i", 0.0993, 0, 0.3973], ["O", "4i", 0.3992, 0, 0.5924], ["O", "8j", 0.1199, 0.228, 0.8807]]}}, "notes_on_the_results": {"notes": ["A learned potential took the first steps in at least one of the crystal's relaxations, and DFT finished the one that gave this structure.", "A second start reached a lower form with another magnetic state, so the kind of order isn't decided.", "Another order lies too close to the ground state for the kind of order to be decided.", "Started from a learned potential's guess instead, DFT relaxes the crystal into another form, with space group C2/m and 12.04 Å³ per atom, which is 18 meV per atom lower, and which the energy above the hull doesn't count. That form is antiferromagnetic, with moments of up to 3.33 μB within atomic spheres.", "Neighbours in that form: Mn1 has 6 O (4 at 1.91 and 2 at 1.92 Å) [MnO₆ octahedron, angles 84 to 96°]. Mn2 has 6 O (2 at 1.91, 2 at 1.96 and 2 at 2.26 Å) [MnO₆ octahedron, uneven bonds, angles 77 to 99°]. In has 5 O (1 at 2.03, 2 at 2.12 and 2 at 2.18 Å) [distorted InO₅ square pyramid]. O1 has 3 Mn (1 at 1.92 and 2 at 1.96 Å). O2 has 2 Mn at 1.91 Å and 1 In at 2.03 Å. O3 has 2 Mn at 1.91 and 2.26 Å and 2 In at 2.12 and 2.18 Å. The shortest Mn–Mn distance is 2.90 Å, Mn–In 3.10 Å and In–In 3.26 Å.", "The other values and the later notes are of the crystal, and not of that form.", "The magnetic order is undecided, since the lowest states are too close to rank with confidence.", "Occupations of the d shells' natural orbitals, out of 1 for each spin, with U = 1.7 eV on Mn: Mn1, majority 1.00, 0.99 × 2, 0.98, 0.45 and minority 0.25, 0.16, 0.09, 0.07, 0.05; Mn2, majority 0.99 × 3, 0.76, 0.48 and minority 0.28, 0.23, 0.10 × 2, 0.07.", "The electrons with a U may settle in several states, and this is the lowest that a search found in this cell. The orbitals with a U have less symmetry than the starting structure, and the atoms were free to follow.", "It has no gap, as the valence and conduction bands overlap, by at least 0.35 eV.", "The crystal comes out as a metal with its U, which suits insulators: a U favours moments, and an order of charges or orbitals that would open a gap can be missed.", "r²SCAN+U can leave a compound of trivalent Mn without a gap, and in another magnetic order, where the real one is an insulating antiferromagnet.", "The search for its ground state included starts in which octahedra of Mn had been given a Jahn–Teller distortion. Other distortions weren't searched for, so the crystal may be unstable against one.", "Its competing phases had fewer starts in their searches, so one with Mn may have a lower state too, which would raise the energy above the hull."]}, "run_times": {"relaxation_and_ground_state": ["The learned potential PET-OMat, first guess at the structure, which DFT may not use (13 atoms): 10 s on 4 vCPUs (Intel Xeon).", "r²SCAN+U single point, 14 runs (spin-polarised): from 7 s (13 atoms, 36 k-points, light settings) to 24 s (13 atoms, 72 k-points) on 4 vCPUs, summing to 3.4 min.", "r²SCAN+U single point, 77 runs (spin-polarised): from 5 s (26 atoms, 36 k-points, light settings) to 1.9 min (26 atoms, 320 k-points) on 16 vCPUs, summing to 34 min.", "r²SCAN+U single point, 2 runs (spin-polarised): 4 s (13 atoms, 576 k-points) and 5 s (26 atoms, 384 k-points) on one H100 GPU.", "r²SCAN+U search for the lowest filling of the orbitals, 4 runs (13 atoms, spin-polarised, light settings): from 9 s (24 k-points) to 45 s (3×3×3 k-mesh) on 4 vCPUs, summing to 90 s.", "r²SCAN+U search for the lowest filling of the orbitals (26 atoms, 8 k-points, spin-polarised, light settings): 3 s on one H100 GPU.", "r²SCAN+U search for the lowest filling of the orbitals (13 atoms, 3×3×3 k-mesh, spin-polarised, light settings): 6 s on 16 vCPUs (Intel Xeon).", "r²SCAN+U relaxation, 2 runs (13 atoms, spin-polarised): 18 s (72 k-points, 7 steps) and 98 s (252 k-points, 3 steps) on 4 vCPUs.", "r²SCAN+U relaxation, 2 runs (spin-polarised): 5 s (26 atoms, 32 k-points, 6 steps) and 5 s (13 atoms, 120 k-points, 8 steps) on one H100 GPU.", "r²SCAN+U relaxation, 15 runs (spin-polarised): from 29 s (13 atoms, 252 k-points, 8 steps) to 4.9 min (26 atoms, 144 k-points, 9 steps) on 16 vCPUs, summing to 27 min.", "r²SCAN+U single point with band energies, 5 runs (13 atoms, 630 k-points, spin-polarised): from 28 s (bands at 30 k-points) to 88 s (bands at 764 k-points) on 16 vCPUs (Intel Xeon), summing to 3.7 min.", "Together these used 18 vCPU-hours and 21 s of an H100."]}}